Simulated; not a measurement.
{"formula": "CsLiIn2Cl8", "space_group": "R-3", "property": "relaxed structure and formation energy", "method": {"name": "r²SCAN+rVV10", "program": "dft"}, "notes": ["A learned potential took the relaxation's first steps, and DFT finished it. No distortion of lower symmetry was looked for, except any that an order of spins or orbitals brings, so the crystal may be unstable against one.", "The hull is built from a list of measured and predicted phases of these elements, in the same method. Most of those were relaxed by a learned potential and then loosely by DFT, which in a few left the potential's cell as it was.", "A label such as Cl1 counts that element's sites, in the structure's order.", "The formation energy is relative to bcc Cs, bcc Li, fcc In and Cl₂ molecules.", "Our list of phases has no other structure of this formula, so none was compared.", "The gap of a halide in r²SCAN+rVV10 is typically 25 to 35% too narrow, by our tests."], "structure": {"cell": {"a": 6.467, "c": 27.171}, "sites": [["Cs", "3a", 0, 0, 0], ["Li", "3b", 0, 0, 0.5], ["In", "6c", 0, 0, 0.2424], ["Cl", "6c", 0, 0, 0.3302], ["Cl", "18f", -0.0039, 0.3537, 0.2202]], "relaxed_in": "r²SCAN+rVV10", "before_relaxation": {"source": "a calculated one from the Alexandria database", "space_group": "R-3", "cell": {"a": 6.682, "c": 29.12}, "sites": [["Cs", "3a", 0, 0, 0], ["Li", "3b", 0, 0, 0.5], ["In", "6c", 0, 0, 0.2407], ["Cl", "6c", 0, 0, 0.3233], ["Cl", "18f", 0.0067, 0.3499, 0.2194]]}}, "values": {"formation_energy_eV_per_atom": -1.709, "energy_above_hull_meV_per_atom": 50, "cohesive_energy_eV_per_atom": 3.22, "band_gap_eV": 4.12, "gap_is_direct": true, "least_direct_gap_eV": 4.12, "density_g_per_cm3": 3.31, "volume_Å3_per_atom": 27.34, "magnetic_order": "none", "dimensions_of_bonding": 3, "is_polar": false, "nearest_neighbours_Å": {"In–Cl": 2.38, "Li–Cl": 2.56, "Cs–Cl": 3.7}, "neighbours": {"Cs": "12 Cl (6 at 3.70 and 6 at 3.73 Å) [CsCl₁₂ cuboctahedron]", "Li": "6 Cl at 2.56 Å [LiCl₆ octahedron]", "In": "4 Cl at 2.38 Å [InCl₄ tetrahedron, angles 105 to 114°]", "Cl1": "1 In at 2.38 Å and 3 Cs at 3.73 Å", "Cl2": "1 In at 2.38 Å, 1 Li at 2.56 Å and 1 Cs at 3.70 Å"}, "lowest_mixture_of_other_formulas": [{"formula": "InCl3", "space_group": "C2/m", "share_of_atoms": 0.444, "formation_energy_eV_per_atom": -1.461, "structure_is_by_analogy": true}, {"formula": "Cs3In2Cl9", "space_group": "R-3c", "share_of_atoms": 0.389, "formation_energy_eV_per_atom": -1.942, "structure_is_from": "the Materials Project"}, {"formula": "LiCl", "space_group": "Fm-3m", "share_of_atoms": 0.167, "formation_energy_eV_per_atom": -2.126, "structure_is_from": "the Materials Project"}], "energy_above_that_mixture_meV_per_atom": 50}, "notes_on_the_results": {"notes": ["Through its 6 Cl, Li shares corners with 6 In. Through its 4 Cl, In shares corners with 3 Li. That count leaves out Cs.", "No moments survive from a start with parallel spins.", "The band gap is direct, at Γ."], "on_the_method": {"known_error": "On compounds with a large volume per atom in our tests, it missed measured formation enthalpies by 0.06 eV per atom and volumes by 1.7% on average. Its competing phases and elements may have used any of our builds. Put on one zero, their energies agreed within 0.13 meV per atom in nine of ten, but about one magnetic run in fifty ended in another state."}}, "run_times": {"relaxation_and_ground_state": ["The learned potential PET-MAD, first guess at the structure, which DFT may not use (12 atoms): 14 s on 4 vCPUs (Intel Xeon).", "r²SCAN+rVV10 single point (12 atoms, 32 k-points, spin-polarised): 16 s on 4 vCPUs (Intel Xeon).", "r²SCAN+rVV10 single point (12 atoms, 196 k-points): 9 s on 16 vCPUs (Intel Xeon).", "r²SCAN+rVV10 relaxation (12 atoms, 32 k-points, 6 steps): 6 s on 16 vCPUs (Intel Xeon).", "r²SCAN+rVV10 single point with band energies (12 atoms, 32 k-points, bands at 50 k-points): 22 s on 16 vCPUs (Intel Xeon).", "r²SCAN+rVV10 single point with band energies (12 atoms, 32 k-points, bands at 3 k-points): 7 s on 4 vCPUs (Intel Xeon).", "Together these used 12 vCPU-minutes."]}}